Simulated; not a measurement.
{"formula": "C26H36N2O6P2", "space_group": "P-1", "property": "refractive index and optical absorption", "method": {"name": "r²SCAN+rVV10 by independent particles, moved to HSE06's gap, without excitons, local fields, phonons or spin–orbit coupling", "program": "dft", "known_error": "In our tests on three crystals of molecules or rare-gas atoms the refractive index was 6 to 9% too high, partly because their relaxed cells are denser than the measured ones."}, "notes": ["Local fields, which are strong in a molecule or a molecular ion, would lower the index most along its bonds, and can halve the birefringence, though they hardly changed a carbonate's.", "The onsets rest on HSE06's gap, which is too narrow in such crystals, and leave out excitons, which lower a real edge and so take back much of that error, or reverse it. In our two tests, that gap lay 0.3 and 0.4 eV above the measured edge of absorption.", "Coordinates of k are in the reciprocal axes of the conventional cell.", "The remaining notes are on the crystal's structure and ground state.", "In a crystal of molecules, the gap in r²SCAN+rVV10 was typically 35 to 45% narrower than by G₀W₀ in our tests."], "structure": {"cell": {"a": 6.182, "b": 10.415, "c": 11.441, "alpha": 64.72, "beta": 87.22, "gamma": 72.57}, "sites": [["C", "2i", 0.01, 0.1908, 0.2255], ["C", "2i", 0.0565, 0.1412, 0.1291], ["C", "2i", 0.1104, 0.0969, 0.3514], ["C", "2i", 0.1464, 0.4197, 0.6596], ["C", "2i", 0.2004, 0.2176, 0.5937], ["C", "2i", 0.2033, 0.9992, 0.1579], ["C", "2i", 0.2424, 0.1548, 0.83], ["C", "2i", 0.256, 0.9542, 0.3807], ["C", "2i", 0.2822, 0.2573, 0.6941], ["C", "2i", 0.3039, 0.9047, 0.2838], ["C", "2i", 0.3395, 0.4524, 0.0927], ["C", "2i", 0.4471, 0.3687, 0.013], ["C", "2i", 0.4638, 0.7513, 0.3164], ["H", "2i", -0.0351, 0.434, 0.6668], ["H", "2i", -0.022, 0.2127, 0.0307], ["H", "2i", 0.0163, 0.2383, 0.5932], ["H", "2i", 0.1044, 0.6985, 0.7964], ["H", "2i", 0.0722, 0.1344, 0.427], ["H", "2i", 0.0599, 0.1747, 0.8386], ["H", "2i", 0.1726, 0.492, 0.5608], ["H", "2i", 0.1738, 0.533, 0.0435], ["H", "2i", 0.2374, 0.9603, 0.0829], ["H", "2i", 0.2413, 0.2826, 0.4965], ["H", "2i", 0.2785, 0.0991, 0.6189], ["H", "2i", 0.3153, 0.1727, 0.9046], ["H", "2i", 0.319, 0.038, 0.8489], ["H", "2i", 0.3304, 0.8794, 0.4795], ["H", "2i", 0.3117, 0.3748, 0.1882], ["H", "2i", 0.3255, 0.323, 0.9913], ["H", "2i", 0.4023, 0.7242, 0.9309], ["H", "2i", 0.4457, 0.6754, 0.4157], ["P", "2i", 0.4704, 0.466, 0.7533], ["O", "2i", 0.2109, 0.4721, 0.7478], ["O", "2i", 0.397, 0.6999, 0.2269], ["O", "2i", 0.4663, 0.4183, 0.3589], ["N", "2i", 0.4896, 0.5299, 0.1088]], "relaxed_in": "r²SCAN+rVV10", "starting_structure": "a measured one from the Crystallography Open Database"}, "values": {"refractive_index_at_long_wavelengths": 1.65, "electronic_permittivity": 2.72, "refractive_index_at_589_nm": 1.67, "refractive_index_at_589_nm_by_polarisation": {"at 21° from a": 1.57, "at 52° from b": 1.72, "at 11° from c": 1.72}, "birefringence_at_long_wavelengths": 0.141, "birefringence_at_589_nm": 0.156, "abbe_number": 40, "onset_of_direct_absorption_at_1_per_μm_eV": 5.61, "onset_above_band_gap_eV": 0.05, "onset_of_direct_absorption_at_10_per_μm_eV": 5.92, "direct_absorption_at_589_nm_per_μm": 0, "efficiency_of_an_ideal_solar_cell_0.5_μm_thick_by_direct_absorption_percent": 0.0}, "ground_state": {"method": "r²SCAN+rVV10", "program": "dft", "energy_above_hull_meV_per_atom": 155, "magnetic_order": "none"}, "notes_on_the_results": {"notes": ["Every transition is moved up by 1.02 eV, which makes the least direct gap 5.60 eV, as in HSE06. The band gap in HSE06 is 5.56 eV, and without phonons nothing is absorbed between the two.", "The transition across r²SCAN+rVV10's least direct gap, at a point near k = (0.45, 0.14, −0.1), is weak: its Kane energy 2|p|²/m is 0.01 eV, as a mean over polarisations. The first transition at that point whose mean Kane energy is 1 eV or more lies 0.36 eV higher.", "Some polarisation reaches 1 per μm at 5.60 eV, and at 6.35 eV all of them do, a spread of 0.75 eV. The first polarisation lies at 59° from c and the last at 21° from a, 88° apart.", "Up to 13 eV, the mean ε₂, smoothed by 0.1 eV, has a peak of 5.4 at 6.2 eV.", "The remaining notes are on the crystal's structure and ground state.", "Its volume ends 6% smaller than in the measured structure from which it began. The calculation leaves out thermal and zero-point expansion."]}, "run_times": {"this_property": ["HSE06 single point with band energies (72 atoms, 12 k-points, bands at 8 k-points): 23 s on 32 vCPUs (AMD EPYC).", "r²SCAN+rVV10 single point with independent-particle optics (72 atoms, 36 k-points, 18-point k-mesh for the optics, 260 bands, k·p interpolation between the k-points): 69 s on 16 vCPUs (AMD EPYC).", "r²SCAN+rVV10 single point with independent-particle optics (72 atoms, 36 k-points, 1 k-point for the optics, 112 empty bands): 44 s on 16 vCPUs (AMD EPYC).", "Together these used 42 vCPU-minutes."]}}